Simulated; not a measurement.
{"material": "amorphous Sb₅₄Ge₁₃Te₃₃", "family": "selector and phase-change alloys", "design": {"base": "Sb", "second": "Ge", "second_percent": 13, "third": "Te", "third_percent": 33, "fourth": null, "fourth_percent": 0}, "nominal_atomic_percent": {"Ge": 13.0, "Sb": 54.0, "Te": 33.0}, "method": "One cell of this glass, which learned potentials quenched from the melt and DFT then relaxed. One cell's values scatter about the glass's. The melts were cooled under a load, which was chosen to bring six trial glasses near their measured densities. So fast a quench leaves more disorder than a real glass has, and the composition may really crystallise or unmix. VASP then calculated the cells in r²SCAN+rVV10 at one k-point, without spin. A cell counts as relaxed if no force is over 0.15 eV/Å. A learned potential proposes how the ions follow a strain or a field, and directions in which it slides are pinned. That can leave one cell's modulus a fifth too high. The moduli are Voigt's averages, an upper bound. Neighbours are counted within 0.4 Å of the sum of their covalent radii but not across four-membered rings, and their means are over the atoms. The mean bond length averages each kind of bond's median. The formation energy is from the elements' crystals and molecules, whose runs had their own cutoff and k-meshes, with no correction. The electrons' responses are plain r²SCAN's. The spectrum is of independent electrons on a finer mesh, with the empty bands raised by HSE06's shift. Tauc's line is fitted where α is 100,000 to 400,000 per cm. The index is at 1550 nm, from that spectrum alone. The index leaves out the defects' absorption, below the Tauc gap or under 0.25 eV in r²SCAN. A nearly gapless cell's index can be a fifth from the others'.", "check_against_measurements": {"summary": "Against measurements on chalcogenide films and glasses, this method's mean error, and its root-mean-square error in a change, were: density 3% low and 4% (32 cases, and 1 with no value); Young's modulus 14% low and 20% (32 cases); index 7% high and 11% (18 cases); dielectric constant κ 4% high and 24% (8 cases, and 2 with no value); Tauc gap 22% low and 29% (27 cases). Over amorphous materials of all sorts, they were 1% high and 2% for 50 bond lengths, and 1% high and 13% for 53 coordination numbers. Between like materials the Tauc gap did no better than predicting no change. There were too few cases to judge dielectric constant κ. No formation energy or thermal conductivity was compared.", "properties": {"density": {"bar": "met", "least_change_taken_as_resolved": "10%"}, "Young's modulus": {"bar": "missed, with an error in a change of 20%, against a bar of 13% and 44% for predicting no change", "least_change_taken_as_resolved": "22%"}, "refractive index": {"bar": "missed, with an error in a change of 11%, against a bar of 3.5% and 22% for predicting no change", "least_change_taken_as_resolved": "13%"}, "mean bond length": {"bar": "missed, with an error in a change of 2.7% among films, against a bar of 2% and 22% for predicting no change", "least_change_taken_as_resolved": "4%"}, "mean coordination number": {"bar": "missed, with an error in a change of 13% (15% among films), against a bar of 10% and 69% for predicting no change", "least_change_taken_as_resolved": "17%"}}, "failed": {"Tauc gap, between like materials": "an error in a change of 29%, against a bar of 9% and 24% for predicting no change"}}, "atoms_in_the_cell": {"Ge": 13, "Sb": 54, "Te": 33}, "density_g_per_cm3": 5.927, "youngs_modulus_gpa": 29.616, "mean_coordination": 2.94, "mean_bond_length_angstrom": 2.83, "formation_energy_ev_per_atom": 0.073, "refractive_index": 5.631, "tauc_gap_ev": 0.225, "bulk_modulus_gpa": 23.746, "shear_modulus_gpa": 11.46, "hse06_gap_between_levels_at_gamma_ev": 0.385, "failures": ["It gave no response to a field. Its gap in r²SCAN is under 0.25 eV, which is too narrow for a finite field."], "structure_from_the_learned_potential": {"cubic_cell_side_angstrom": 14.714, "positions_angstrom": {"Ge": [[8.1, 0.887, 3.142], [3.926, 6.479, 3.773], [2.584, 2.12, 7.898], [13.885, 10.527, 2.255], [5.346, 13.295, 13.474], [12.728, 3.724, 0.523], [12.245, 10.139, 4.007], [9.44, 2.541, 13.697], [11.777, 6.628, 7.953], [11.347, 8.178, 2.912], [4.979, 9.677, 12.685], [3.439, 13.345, 4.851], [2.797, 4.431, 10.77]], "Sb": [[10.467, 8.889, 7.565], [13.895, 6.754, 6.282], [13.355, 6.189, 14.524], [8.08, 3.993, 0.826], [6.194, 3.605, 9.066], [6.252, 5.034, 13.469], [12.123, 10.17, 9.589], [1.286, 3.834, 12.895], [7.783, 1.145, 8.537], [4.695, 6.329, 10.491], [9.737, 5.014, 7.462], [9.615, 7.089, 4.525], [2.066, 12.065, 14.711], [6.332, 9.557, 10.212], [3.771, 6.619, 7.758], [5.32, 10.948, 7.926], [9.843, 6.981, 11.566], [0.993, 7.24, 8.549], [0.926, 1.55, 5.732], [8.302, 9.67, 4.929], [10.34, 9.114, 0.616], [13.349, 6.435, 2.67], [6.179, 13.971, 10.023], [7.354, 13.618, 4.693], [7.643, 6.74, 2.419], [6.173, 1.143, 6.118], [8.615, 0.009, 14.018], [4.089, 13.909, 1.03], [5.8, 8.46, 6.515], [6.347, 0.792, 12.42], [14.057, 12.564, 11.092], [10.449, 0.644, 10.702], [13.402, 2.832, 4.169], [0.488, 14.368, 13.0], [10.732, 13.282, 12.643], [12.897, 14.657, 9.433], [2.441, 4.033, 1.561], [2.31, 0.591, 3.42], [8.031, 11.81, 10.693], [10.415, 0.501, 1.918], [5.254, 12.285, 3.203], [10.37, 0.9, 6.381], [12.007, 2.419, 13.026], [1.631, 13.026, 9.319], [1.537, 11.542, 5.342], [4.407, 3.834, 6.755], [10.336, 11.883, 4.578], [10.82, 3.697, 9.825], [10.499, 6.429, 14.335], [1.759, 7.875, 14.451], [12.652, 14.646, 14.325], [12.406, 6.059, 10.49], [6.325, 1.681, 1.325], [12.677, 10.745, 14.628]], "Te": [[2.772, 8.142, 11.577], [1.872, 5.026, 4.521], [12.266, 2.882, 7.175], [3.662, 9.805, 0.68], [13.383, 9.576, 6.283], [11.342, 12.55, 8.254], [14.615, 9.502, 12.98], [0.574, 12.667, 2.589], [11.004, 3.838, 2.529], [2.032, 10.487, 8.191], [4.134, 2.169, 10.398], [14.6, 2.166, 1.56], [7.072, 7.699, 13.493], [6.256, 5.555, 4.63], [0.393, 1.742, 11.102], [8.047, 11.9, 7.71], [8.18, 7.31, 8.639], [7.153, 11.442, 13.722], [0.059, 13.668, 6.717], [8.662, 2.742, 4.931], [3.505, 12.144, 11.954], [3.335, 2.347, 14.067], [8.409, 3.853, 11.646], [3.744, 8.984, 4.609], [10.428, 9.771, 11.797], [12.213, 0.156, 4.228], [0.893, 4.372, 8.891], [7.152, 9.513, 2.365], [4.065, 14.277, 7.233], [4.375, 2.646, 3.297], [4.41, 6.231, 1.147], [9.935, 12.354, 1.838], [0.72, 8.428, 2.623]]}}, "structure_relaxed_by_dft": {"cubic_cell_side_angstrom": 14.867, "positions_angstrom": {"Ge": [[8.136, 0.84, 3.185], [4.009, 6.605, 3.791], [2.631, 2.085, 7.986], [13.961, 10.695, 2.283], [5.459, 13.428, 13.702], [13.002, 3.734, 0.359], [12.34, 10.176, 4.052], [9.576, 2.592, 13.856], [11.86, 6.656, 7.963], [11.448, 8.234, 2.866], [5.03, 9.943, 12.72], [3.456, 13.54, 4.991], [2.836, 4.439, 10.868]], "Sb": [[10.709, 9.036, 7.546], [14.016, 6.648, 6.282], [13.514, 6.313, 14.618], [8.157, 4.026, 0.863], [6.181, 3.528, 9.213], [6.383, 4.981, 13.568], [12.364, 10.08, 9.707], [1.264, 3.905, 12.965], [7.839, 1.141, 8.584], [4.664, 6.425, 10.667], [9.671, 5.174, 7.451], [9.669, 7.108, 4.477], [2.134, 12.204, 14.855], [6.452, 9.746, 10.312], [3.787, 6.649, 7.897], [5.427, 11.062, 7.961], [9.873, 6.935, 11.684], [0.914, 7.152, 8.557], [0.99, 1.711, 5.782], [8.387, 9.648, 5.052], [10.453, 9.091, 0.542], [13.496, 6.534, 2.611], [6.27, 14.21, 10.215], [7.396, 13.701, 4.752], [7.614, 6.849, 2.35], [6.245, 1.143, 6.13], [8.732, 0.078, 14.268], [4.182, 13.999, 1.147], [5.847, 8.488, 6.596], [6.452, 0.833, 12.637], [14.245, 12.758, 11.19], [10.55, 0.536, 11.011], [13.502, 2.853, 4.091], [0.45, 14.547, 13.162], [10.805, 13.374, 13.018], [12.899, 14.715, 9.578], [2.451, 4.176, 1.708], [2.38, 0.597, 3.511], [8.134, 12.033, 10.756], [10.456, 0.388, 1.943], [5.232, 12.336, 3.349], [10.551, 0.903, 6.38], [12.12, 2.435, 12.977], [1.563, 13.379, 9.327], [1.451, 11.819, 5.494], [4.426, 3.893, 6.888], [10.392, 11.877, 4.767], [10.812, 3.679, 9.702], [10.664, 6.401, 14.445], [1.784, 8.03, 14.584], [12.773, 0.048, 14.504], [12.424, 5.925, 10.513], [6.359, 1.712, 1.365], [12.734, 10.823, 14.79]], "Te": [[2.809, 8.349, 11.668], [1.925, 5.217, 4.563], [12.397, 2.838, 7.266], [3.648, 9.942, 0.728], [13.689, 9.479, 6.207], [11.668, 12.457, 8.304], [14.837, 9.782, 13.202], [0.494, 12.874, 2.564], [11.249, 3.822, 2.374], [2.021, 10.795, 8.286], [4.125, 2.11, 10.603], [0.079, 2.289, 1.657], [7.171, 7.638, 13.603], [6.33, 5.582, 4.611], [0.337, 1.797, 11.272], [8.158, 12.06, 7.779], [8.408, 7.473, 8.662], [7.287, 11.6, 13.875], [0.012, 14.009, 6.82], [8.809, 2.722, 4.947], [3.615, 12.344, 12.123], [3.241, 2.466, 14.28], [8.499, 3.877, 11.769], [3.729, 9.054, 4.771], [10.465, 9.8, 11.747], [12.438, 0.172, 4.242], [0.871, 4.332, 9.013], [7.213, 9.646, 2.498], [4.157, 14.44, 7.351], [4.434, 2.704, 3.374], [4.47, 6.436, 1.167], [10.067, 12.393, 2.001], [0.658, 8.583, 2.622]]}}, "run_times": ["melt and quench on a learned NEP in LAMMPS, and an anneal on PET-MAD-S 1.6, 6 runs (100 atoms): 1,108 to 1,373 s each on 4 vCPUs (AMD EPYC).", "r²SCAN+rVV10 relaxation in VASP, 6 runs (100 atoms): 585 to 1,771 s each on 16 vCPUs (AMD EPYC, Intel Xeon).", "r²SCAN response to a field in VASP, with no result, 3 runs: 101 to 12,417 s each on 16 vCPUs (AMD EPYC).", "r²SCAN+rVV10 elastic constants in VASP, 6 runs (100 atoms): 897 to 1,426 s each on 16 vCPUs (AMD EPYC, Intel Xeon).", "HSE06 levels in VASP, 4 runs (100 atoms): 139 to 210 s each on 16 vCPUs (AMD EPYC, Intel Xeon).", "r²SCAN optical spectrum in VASP, 4 runs (100 atoms): 481 to 560 s each on 16 vCPUs (AMD EPYC).", "r²SCAN response to a field in VASP (100 atoms): 4,461 s on 16 vCPUs (Intel Xeon).", "r²SCAN+rVV10 force constants in VASP (100 atoms): 758 s on 16 vCPUs (AMD EPYC)."]}